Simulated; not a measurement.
{"formula": "TaAs", "space_group": "I4_1md", "property": "thermal expansion", "method": {"name": "the quasi-harmonic approximation to first order (Grüneisen's relation), by finite displacements in r²SCAN", "program": "Our DFT code for the forces and stresses, with our own scripts for the phonons and their sums", "known_error": "In our test of r²SCAN on 24 metals, mostly elements, the mean coefficient near 300 K was typically 10% from the measured one, and nine in ten were within 27%, while along an axis r²SCAN and PBEsol differed by up to 7 × 10⁻⁶/K in seven metals, and by 17 in a layered one."}, "notes": ["The phonons are frozen waves at 2 special wavevectors, in supercells of up to 16 atoms, with the crystal pulled and pushed by up to 0.8%.", "The modes and the stiffness are kept as at 0 K, so above 300 K a real crystal's coefficient usually rises further than these do.", "The full quasi-harmonic approximation, which lets the crystal soften as it swells, is no surer than the first order. Here it takes each frequency as a straight line in the strain, which raised its value by 1 to 8% in our test on seven cubic crystals.", "In our test, a finer set of wavevectors typically moved the Grüneisen parameter of a group of modes by under 0.1, but by up to 0.4, and its mean frequency by up to 6%.", "In a metal the axes are much less sure than their mean.", "Left out are defects, melting and other changes of phase, and any anharmonicity beyond the modes' shift with strain.", "The electrons are smeared by 0.25 eV, which weakens any anomaly that comes from the Fermi surface.", "A mean coefficient is over the directions, and at one temperature unless a range is named. The bulk moduli are Reuss's bound. Those at 0 and 300 K are the static lattice's at those temperatures' volumes, so they have only the softening that comes from swelling. The modes are grouped by frequency, and their Grüneisen parameters are weighted by heat capacity. Those, the thermal pressures and any compliances are at the volume of 0 K with zero-point motion, and the mean coefficient is the thermal pressure over three times the modulus there.", "The values leave out spin–orbit coupling."], "caution": "The crystal's structure or ground state is in some doubt; see the notes after the results.", "values": {"mean_linear_expansion_at_300_K_1e-6_per_K": 6.0, "expansion_by_axis_at_300_K_1e-6_per_K": {"a": 6.2, "b": 6.2, "c": 5.7}, "thermal_pressure_by_axis_at_300_K_MPa_per_K": {"a": 3.6, "b": 3.6, "c": 3.0}, "compliances_at_0_K_per_TPa": {"S11 + S12": 2.88, "S13": -1.38, "S33": 5.18}, "mean_linear_expansion_by_temperature_1e-6_per_K": {"100 K": 3.6, "200 K": 5.5, "300 K": 6.0, "400 K": 6.2, "500 K": 6.4, "700 K": 6.5, "1000 K": 6.5, "1300 K": 6.6}, "mean_linear_expansion_from_300_to_1000_K_1e-6_per_K": 6.4, "fully_quasi_harmonic_expansion_at_300_K_1e-6_per_K": 6.2, "mean_gruneisen_parameter_at_300_K": 1.5, "mean_frequency_by_third_of_the_modes_cm-1": {"lowest": 111, "middle": 189, "highest": 254}, "gruneisen_parameter_by_third_of_the_modes": {"lowest": 1.2, "middle": 1.6, "highest": 1.7}, "part_of_mean_expansion_by_third_of_the_modes_1e-6_per_K": {"lowest": 1.7, "middle": 2.2, "highest": 2.2}, "thermal_pressure_at_300_K_MPa_per_K": 3.3, "zero_point_swelling_percent_of_volume": 0.27, "volume_at_300_K_Å3_per_atom": 17.45, "density_at_300_K_g_per_cm3": 12.17, "static_bulk_modulus_GPa": 186, "bulk_modulus_at_0_K_GPa": 184, "bulk_modulus_at_300_K_GPa": 182, "heat_capacity_at_constant_pressure_at_300_K_J_per_K_mol_atoms": 23.5, "specific_heat_at_300_K_J_per_g_K": 0.184, "electrons_part_of_heat_capacity_J_per_K_mol_atoms": 0.1}, "structure": {"cell": {"a": 3.442, "c": 11.713}, "sites": [["Ta", "4a", 0, 0, 0], ["As", "4a", 0, 0, 0.4174]], "relaxed_in": "r²SCAN", "starting_structure": "a calculated one from the Materials Project"}, "ground_state": {"method": "r²SCAN", "program": "our DFT code", "energy_above_hull_meV_per_atom": 0, "magnetic_order": "none"}, "notes_on_the_results": {"notes": ["The wavevectors were chosen by the learned potentials PET-OMAD and PET-MAD, which give 6.7 and 7.8 × 10⁻⁶/K for the mean coefficient, on structures that the potentials relaxed and DFT didn't. In our tests such a set typically missed a denser one's mean coefficient by 1%, and one time in ten by 4%, and an axis by three times as much.", "No mode at these wavevectors has a negative Grüneisen parameter.", "In DFT the crystal passes our test of stability at the wavevectors that give these numbers, near the volume that zero-point motion gives it. It is stable throughout the zone in the learned potentials PET-OMAD, PET-MAD and PET-OMat, on structures that the potentials relaxed and DFT didn't.", "A separate calculation of its harmonic spectrum, by frozen waves, found no imaginary mode at its own wavevectors.", "The remaining notes are on the crystal's structure and ground state.", "Only estimates put some other structures of this formula higher, so one may still be lower. They rest partly on a stored DFT result in VASP's r²SCAN, shifted by a fit to the scale of our DFT code's r²SCAN, and partly on a structure that a learned potential relaxed, and DFT didn't.", "The ground state's bands, in r²SCAN, touch or overlap only slightly, and that functional can close a real gap."]}, "run_times": {"this_property": ["The learned potential PET-OMAD, relaxation, and quasi-harmonic phonons in supercells (4-atom unit cell): 51 s on 4 vCPUs (AMD EPYC).", "The learned potential PET-MAD, relaxation, and quasi-harmonic phonons in supercells (4-atom unit cell): 83 s on 4 vCPUs (AMD EPYC).", "The learned potential PET-OMat, relaxation, and quasi-harmonic phonons in supercells (4-atom unit cell): 47 s on 4 vCPUs (AMD EPYC).", "Our DFT code, r²SCAN single point, 12 runs (4 atoms, 1,944 k-points): 9 to 29 s each on 4 vCPUs (AMD EPYC), summing to 2.8 min.", "Our DFT code, r²SCAN single point, 36 runs (16 atoms, 120 k-points): 13 to 40 s each on 16 vCPUs, summing to 14 min.", "Together these used 4.1 vCPU-hours."]}}